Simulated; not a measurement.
{"formula": "ScInSnF6", "space_group": "P3m1", "property": "relaxed structure and formation energy", "method": {"name": "r²SCAN+rVV10", "program": "dft", "known_error": "On layered crystals in our tests, it missed measured formation enthalpies by 0.08 eV per atom and volumes by 1.9% on average; but in 131 F-rich crystals, r²SCAN+rVV10, mostly without a U, made every volume smaller than the measured one, by 6% on average. Its competing phases and elements may have used one too. Put on one zero, their energies agreed within 0.13 meV per atom in nine of ten, but about one magnetic run in fifty ended in another state."}, "notes": ["The values with spin–orbit coupling rest on a further run, with no atom moved. All the others leave it out.", "The hull is built from a list of measured and predicted phases of these elements, in the same method. Most of those were relaxed by a learned potential and then loosely by DFT, which in a few left the potential's cell as it was.", "In our tests the cohesive energies of 22 transition metals missed by 0.4 eV per atom on average, and a compound carries its elements' errors in proportion.", "A label such as F1 counts that element's sites, in the structure's order.", "Our list of phases has no other structure of this formula, so none was compared.", "The gap of a halide in r²SCAN+rVV10 is typically 25 to 35% too narrow, by our tests.", "With spin–orbit coupling a gap in r²SCAN+rVV10 is usually too narrow, so it needn't be nearer the real one than the gap without."], "values": {"formation_energy_eV_per_atom": -3.06, "energy_above_hull_meV_per_atom": 104, "cohesive_energy_eV_per_atom": 4.8, "band_gap_eV": 3.44, "gap_is_direct": false, "least_direct_gap_eV": 3.6, "density_g_per_cm3": 4.37, "volume_Å3_per_atom": 16.56, "magnetic_order": "none", "formation_energy_with_spin_orbit_eV_per_atom": -3.055, "band_gap_with_spin_orbit_eV": 3.34, "least_direct_gap_with_spin_orbit_eV": 3.5, "dimensions_of_bonding": 2, "is_polar": true, "nearest_neighbours_Å": {"Sc–F": 1.97, "Sn–F": 2.14, "In–F": 2.41}, "neighbours": {"Sc": "6 F (3 at 1.97 and 3 at 2.08 Å) [ScF₆ octahedron, angles 85 to 97°]", "In": "3 F at 2.41 Å [InF₃ trigonal pyramid]", "Sn": "3 F at 2.14 Å [SnF₃ trigonal pyramid]", "F1": "1 Sc at 1.97 Å and 1 In at 2.41 Å (Sc–F–In 171°)", "F2": "1 Sc at 2.08 Å and 1 Sn at 2.14 Å (Sc–F–Sn 111°)"}, "shortest_distances_of_other_pairs_Å": {"Sc–Sn": 3.47}, "lowest_mixture_of_other_formulas": [{"formula": "ScF3", "space_group": "Pnma", "share_of_atoms": 0.444, "formation_energy_eV_per_atom": -4.28, "structure_is_from": "the Materials Project"}, {"formula": "InF3", "space_group": "Pnma", "share_of_atoms": 0.444, "formation_energy_eV_per_atom": -2.841, "structure_is_by_analogy": true}, {"formula": "Sn", "share_of_atoms": 0.111}], "energy_above_that_mixture_meV_per_atom": 104}, "structure": {"cell": {"a": 5.982, "c": 4.807}, "sites": [["Sc", "1a", 0, 0, 0], ["In", "1b", "1/3", "2/3", 0.4443], ["Sn", "1c", "2/3", "1/3", 0.9313], ["F", "3d", 0.1602, 0.8398, 0.7777], ["F", "3d", 0.8257, 0.1743, 0.2154]], "relaxed_in": "r²SCAN+rVV10", "before_relaxation": {"source": "a calculated one from the Alexandria database", "space_group": "P3", "cell": {"a": 6.082, "c": 5.251}, "sites": [["Sc", "1a", 0, 0, 0], ["In", "1b", "1/3", "2/3", 0.4788], ["Sn", "1c", "2/3", "1/3", 0.9446], ["F", "3d", 0.0838, 0.7736, 0.7935], ["F", "3d", 0.3371, 0.1229, 0.2052]]}}, "notes_on_the_results": {"notes": ["DFT reaches this structure both by itself and after a learned potential has taken the relaxation's first steps. No distortion of lower symmetry was looked for, except any that an order of spins or orbitals brings, so the crystal may be unstable against one.", "The crystal's relaxation began in space group P3 with 9 atoms in the primitive cell, and ended within 0.03 Å of the higher symmetry of space group P3m1.", "Through its 6 F, Sc shares corners with 3 In and 3 Sn. Through its 3 F, In shares corners with 3 Sc. Through its 3 F, Sn shares corners with 3 Sc.", "The strongest bonds, judged by their lengths, form layers, and the shortest contact between those is In–F at 3.19 Å.", "The formation energy is relative to hcp Sc (ferromagnetic in r²SCAN+rVV10, unlike the real metal; the moments lower that metal by about 40 meV per Sc atom), fcc In, grey Sn and F₂ molecules.", "The ScF₃ in the mixture lies 9 meV per atom below a measured form, which is in space group Pm-3m (COD 4127282).", "The InF₃ in the mixture lies 9 meV per atom below a measured form, which is in space group R-3c (COD 1535574).", "No moments survive from a start with parallel spins.", "The band gap is indirect, from H to K. The least direct gap lies at K."]}, "run_times": {"relaxation_and_ground_state": ["The learned potential PET-MAD, first guess at the structure, which DFT may not use (9 atoms): 16 s on 4 vCPUs (AMD EPYC).", "r²SCAN+rVV10 single point, 3 runs (9 atoms): from 9 s (4×4×4 k-mesh) to 12 s (80 k-points, spin-polarised) on 4 vCPUs (AMD EPYC), summing to 33 s.", "r²SCAN+rVV10 relaxation, 4 runs (9 atoms): from 9 s (80 k-points, 2 steps) to 29 s (80 k-points, 11 steps) on 4 vCPUs (AMD EPYC), summing to 66 s.", "r²SCAN+rVV10 relaxation (9 atoms, 324 k-points, 2 steps): 12 s on 16 vCPUs (AMD EPYC).", "r²SCAN+rVV10 single point with band energies, 2 runs (9 atoms, 80 k-points): 10 s (bands at 29 k-points) and 15 s (bands at 76 k-points) on 4 vCPUs (AMD EPYC).", "r²SCAN+rVV10+SOC single point with band energies, 2 runs (9 atoms, 4×4×4 k-mesh): 6 s (bands at 10 k-points) and 9 s (with a search for the band edges over many further k-points) on 16 vCPUs (AMD EPYC).", "Together these used 17 vCPU-minutes."]}}